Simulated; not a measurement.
{"formula": "Sr4Mg3Ag", "space_group": "P4/mmm", "property": "surface energy and work function", "of": {"face": "(0 0 1)", "terminations": ["Mg, with Sr at 2.15 Å, Mg at 4.26 Å, Sr at 6.45 Å and Ag at 8.32 Å beneath it as cut", "Sr, with Mg at 2.12 Å, Sr at 4.30 Å and Ag at 6.17 Å beneath it as cut"]}, "method": {"name": "r²SCAN on a slab", "program": "dft", "known_error": "In our r²SCAN tests, work functions were 0.2 eV too low on average and up to 0.7 (37 faces of 16 crystals), and five elements' mean surface energies within 21% of measurement; compounds' are untested."}, "notes": ["The surface stress is rough: in our test on one face of a metal, it went from 0.8 to 1.9 N/m with the mesh and the thickness.", "The cut breaks 23.8 Sr–Mg (3.61 Å) bonds per nm², for the two new faces together.", "The slab's two sides differ, so its energy and stress are their means, and any pair of numbers is in the order of the terminations.", "The slab is bare and stoichiometric. A learned potential (PET-OMat) chose its cut and starting positions, from which r²SCAN relaxed it, with its middle held. A reconstruction may have been missed, and no other thickness was tried."], "structure": {"cell": {"a": 4.098, "c": 16.629}, "sites": [["Sr", "2g", 0, 0, 0.1291], ["Sr", "2g", 0, 0, 0.3879], ["Mg", "1c", 0.5, 0.5, 0], ["Mg", "2h", 0.5, 0.5, 0.2564], ["Ag", "1d", 0.5, 0.5, 0.5]], "relaxed_in": "r²SCAN", "starting_structure": "a calculated one from the Alexandria database", "slab": {"atoms": 8, "thickness_A": 16.6, "surface_cell": {"a": 4.1, "b": 4.1, "gamma": 90.0}}}, "values": {"mean_surface_energy_J_per_m2": 0.63, "work_function_eV": [3.36, 2.71], "mean_tensile_surface_stress_averaged_over_directions_N_per_m": 0.6, "outer_atoms_move_out_from_slab_middle_A": [{"Mg": 0.07}, {"Sr": -0.03}]}, "ground_state": {"method": "r²SCAN", "program": "dft", "energy_above_hull_meV_per_atom": 57, "magnetic_order": "none"}, "notes_on_the_results": {"notes": ["Another cut of this face gives 0.62 J/m², as the mean of its two sides.", "Another cut of this face gives 0.58 J/m²."]}, "run_times": {"this_property": ["The learned potential PET-OMat, first guess at the structure, which DFT may not use (8 atoms): 8 s on 4 vCPUs (AMD EPYC).", "The learned potential PET-OMat, screening and relaxations of candidate slabs, 3 runs (at most 112 atoms): from 36 s (1 face) to 3.5 min (15 faces) on 16 vCPUs, summing to 4.7 min.", "r²SCAN relaxation in a fixed cell, 4 runs (cell with vacuum): from 74 s (16 atoms, 45 k-points, 4 steps) to 8.6 min (24 atoms, 27 k-points, 9 steps) on 16 vCPUs, summing to 19 min.", "r²SCAN relaxation in a fixed cell, 2 runs (8 atoms, 81 k-points, cell with vacuum, 3 steps): 66 to 74 s each on 4 vCPUs.", "r²SCAN single point, 7 runs: from 25 s (8 atoms, 896 k-points) to 1.8 min (24 atoms, 56 k-points, cell with vacuum) on 16 vCPUs, summing to 7.3 min.", "r²SCAN single point, 3 runs (8 atoms): from 41 s (784 k-points) to 48 s (196 k-points, cell with vacuum) on 4 vCPUs (Intel Xeon), summing to 2.2 min.", "Together these used 8.6 vCPU-hours.", "These runs were for 6 cuts of its faces together."]}}